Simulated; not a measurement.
{"formula": "Ba4TiN4", "space_group": "P-1", "property": "point defect", "of": {"defect": "S on N's site", "site": ["N", "2i", 0.0755, 0.6388, 0.1373]}, "method": {"name": "r²SCAN supercell at one k-point, searched from several starting structures in PBEsol, relaxed in VASP, given its energies by single points in our DFT code, corrected for its size, and set against HSE06's band edges", "program": "VASP 6.6.1 for the supercells' structures, with our DFT code for their energies, our DFT code for the band edges and the permittivity, and pydefect 0.10.1 for the correction", "known_error": "Twenty donors' levels were 0.15 eV from measured ones on average, but the seven deeper than 0.1 eV were 0.4 off and the worst 1.4; formation energies were 0.5 eV off for Schottky and Frenkel pairs, nearly all in halides, and a like calculation of neutral oxygen vacancies was 0.8 eV off. All those tests but the oxygen vacancies' had VASP's energies for the supercells, and not our DFT code's. The cells weren't relaxed again in our DFT code, which would usually change the energies only slightly. A capture's relaxation and emission peak are more sensitive to that."}, "notes": ["Only the nearest neighbours are listed, so longer bonds may be left out.", "The remaining notes are on the crystal's structure and ground state.", "The gap in r²SCAN is typically 20 to 30% too narrow, by our tests."], "caution": "Some of these results are doubtful; see the notes after them.", "structure": {"cell": {"a": 6.716, "b": 6.79, "c": 9.646, "alpha": 72.2, "beta": 79.42, "gamma": 66}, "sites": [["Ba", "2i", 0.2114, 0.005, 0.0617], ["Ba", "2i", 0.2471, 0.7304, 0.4604], ["Ba", "2i", 0.2697, 0.0766, 0.6542], ["Ba", "2i", 0.2914, 0.5245, 0.8797], ["Ti", "2i", 0.2312, 0.3381, 0.2562], ["N", "2i", 0.035, 0.1746, 0.3177], ["N", "2i", 0.0755, 0.6388, 0.1373], ["N", "2i", 0.4004, 0.3141, 0.4113], ["N", "2i", 0.4591, 0.1807, 0.1267]], "relaxed_in": "r²SCAN", "starting_structure": "a calculated one from the Materials Project"}, "values": {"host_band_gap_eV": 1.67, "stable_charges": [1, 0], "further_charges_may_be_stable": true, "transition_levels": [{"charges": "+1/0", "above_valence_band_eV": 1.28, "below_conduction_band_eV": 0.39}], "formation_energy_with_fermi_level_at_valence_band_top_eV": {"+1": 0.19, "0": 1.47}, "formation_energy_with_fermi_level_in_mid_gap_eV": 1.03, "growth_for_these_energies": {"chemical_potentials_from_elements_at_0_K_eV": {"S": -4.3, "N": -0.74}, "in_equilibrium_with": ["the phases into which the crystal would decompose, in its place", "solid Ba₁₂N₇ from our own calculations", "solid BaN₂ from the Materials Project", "solid BaS from the Materials Project"]}, "unpaired_electrons": {"+1": 0, "0": 1}, "capture_of_a_carrier": {"charge_before": 0, "captures": "hole", "zero_phonon_line_eV": 1.28, "relaxation_energy_eV": 0.38, "mean_phonon_energy_meV": 33, "huang_rhys_factor": null, "classical_barrier_to_nonradiative_capture_eV": null, "emission_peak_if_radiative_eV": 0.9, "emission_width_at_300_K_eV": 0.35}}, "ground_state": {"method": "r²SCAN", "program": "our DFT code", "energy_above_hull_meV_per_atom": 44, "magnetic_order": "none"}, "notes_on_the_results": {"notes": ["Charges from +1 to −1 were calculated, in a supercell of 54 atoms whose images lie 10.7 Å apart. There, at one mean-value k-point, away from Γ, VASP relaxed eleven defect structures with PBEsol, and then, with r²SCAN, the best at each charge that the defect held. A relaxation stops, often at its first step in the second functional, once it is predicted to gain under 4 meV more in the first or 8 meV in the second, and that gain is counted. One that runs out of steps may have up to 50 meV left. The size correction (after Kumagai and Oba) uses a static permittivity of 21 to 31 by axis. Of three sites it is on the one that is lowest at a charge of +1, by 0.46 and 0.79 eV in PBEsol. Its other charges were started only there, and on another site its levels may differ. Of the four sites that N has, only three were calculated.", "Aligned by the mean electrostatic potential, HSE06's valence-band top lies 0.43 eV below r²SCAN's, and its conduction-band bottom 0.16 eV above r²SCAN's, whose gap is 1.09 eV with the supercell's settings. Unless it is said below, a deep level stays put while those edges move, so its depth changes by that edge's shift.", "The formation energies and levels are from single points in our DFT code with r²SCAN, at the same k-point, on the structures that VASP relaxed: the perfect cell's and the defect's at charges of +1 and 0. The elements' energies are our DFT code's too, as the chemical potentials are. The structures, the spins, the orbitals that decide which states count and the relaxation that follows a capture are VASP's. So are r²SCAN's own gap and band edges above.", "At a charge of +1, it has 1 Ti at 2.38 Å and 5 Ba at 3.01 to 3.24 Å, where N had 1 Ti at 1.96 Å and 5 Ba at 2.80 to 3.19 Å. At a charge of 0, with one unpaired electron and 56% of the atoms' spin on three Ba, it has 1 Ti at 2.39 Å and 5 Ba at 3.02 to 3.26 Å, where N had 1 Ti at 1.96 Å and 5 Ba at 2.80 to 3.19 Å.", "By these energies the crystal can't form from N₂ at 1000 K and 1 bar (−1.03 eV for N), so, of the growths that its competing phases allow, the one that needs the least of that gas is taken, whether or not it is the best. These energies put the crystal 44 meV per atom above its competing phases of other formulas, so it is taken as level with them, which narrows the chemical potentials' range or fixes them.", "At a charge of 0 the defect can capture a hole from the valence-band top, which frees 1.28 eV. The atoms then move, by 3.8 amu^½ Å in mass-weighted distance, and give 0.38 eV to phonons, so the emission peaks at 0.90 eV. Of that relaxation, 0.13 eV is the correction for the cell's size, mostly for the ions' polarisation beyond it. The motion and its forces are only those within the cell. By the forces that set off that motion, the phonons' mean energy is 33 meV. That makes the band 0.26 eV wide at half its height in the cold, and 0.35 eV at 300 K. The classical barrier to capture and the Huang–Rhys factor are too sensitive to the small forces that were left on the initial structure to be given. Any error in HSE06's gap passes into these energies. Stiff modes rule the phonons' mean energy, so a Huang–Rhys factor made from it would be a lower bound. In our tests in GaN, this method's emission peaks were 0.15 to 0.9 eV too low.", "At a charge of −1 the extra electrons spread widely from each of the search's usual starting structures that settled in PBEsol, whose conduction band lies too low. So three distorted starting structures were relaxed again at a k-point where that band lies 0.08 eV higher. None gave a settled structure with those electrons localised in the gap. A DX centre isn't ruled out.", "The supercell's shape and volume were held, and the strain around this S reaches its images, so the formation energies may be too high or too low."]}, "run_times": {"this_property": ["Our DFT code, r²SCAN single point (18 atoms, 24 k-points): 18 s on 4 vCPUs (Intel Xeon).", "Our DFT code, HSE06 single point with band energies (18 atoms, 48 k-points, bands at 1 k-point): 2.6 min on 32 vCPUs (Intel Xeon).", "Our DFT code, r²SCAN single point with band energies (18 atoms, 60 k-points, bands at 4 k-points): 10 s on 16 vCPUs (Intel Xeon).", "Our DFT code, r²SCAN DFPT Γ-point phonons, permittivity and Born charges with their ground state (18 atoms, 75 k-points, further k-points of its own for the field's response): 91 s on 16 vCPUs (AMD EPYC).", "pydefect, finite-size charge corrections, 12 runs: 2 to 4 s each on 4 vCPUs (Intel Xeon), summing to 39 s.", "Our DFT code, r²SCAN single point, 3 runs (54 atoms, 1 k-point): from 18 s (charged cell) to 33 s (spin-polarised) on 4 vCPUs (Intel Xeon), summing to 69 s.", "Its runs, timed or not, include those on the perfect crystal, and any on an element, but not those behind its hull of competing phases."]}}